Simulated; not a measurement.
{"formula": "NaBa3BiO6", "space_group": "R-3c", "property": "band gap", "method": {"name": "HSE06, without phonons or spin–orbit coupling, but for the values that name the coupling", "program": "dft", "known_error": "In our tests on 150 semiconductors to which it gave 1 to 4 eV, HSE06 missed the measured gap by 0.3 eV on average, and was up to about 1 eV too narrow in ionic ones."}, "notes": ["The change that spin–orbit coupling makes to the gap is from HSE06 made self-consistent with it.", "Coordinates of k are in the reciprocal axes of the conventional cell."], "values": {"band_gap_eV": 3.52, "gap_type": "indirect", "valence_top_at": "zone-boundary point k = (0.5, 0.5, 0)", "conduction_bottom_at": "Γ", "least_direct_gap_eV": 3.69, "least_direct_gap_at": "Γ", "band_gap_with_spin_orbit_eV": 3.54, "least_direct_gap_with_spin_orbit_eV": 3.7}, "structure": {"cell": {"a": 10.432, "c": 12.121}, "sites": [["Na", "6a", 0, 0, 0.25], ["Ba", "18e", 0.3504, 0, 0.25], ["Bi", "6b", 0, 0, 0], ["O", "36f", 0.0214, 0.1753, 0.3972]], "relaxed_in": "r²SCAN", "starting_structure": "a calculated one from the Materials Project"}, "ground_state": {"method": "r²SCAN", "program": "dft", "energy_above_hull_meV_per_atom": 0, "band_gap_eV": 2.54, "band_gap_with_spin_orbit_eV": 2.57, "magnetic_order": "none"}, "run_times": {"this_property": ["HSE06 single point (22 atoms, 32 k-points): 29 s on 16 vCPUs (AMD EPYC).", "HSE06 single point with band energies (22 atoms, 3×3×3 k-mesh, bands at 1 k-point): 32 s on 16 vCPUs (AMD EPYC).", "HSE06+SOC single point with band energies (22 atoms, 3×3×3 k-mesh, bands at 1 k-point): 5.5 min on 16 vCPUs (AMD EPYC).", "Together these used 1.7 vCPU-hours."]}}